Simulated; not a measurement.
{"formula": "NdZn5", "space_group": "P6/mmm", "property": "Raman spectrum", "method": {"name": "harmonic modes at Γ, from force constants by perturbation theory in r²SCAN", "program": "Our DFT code, with our own scripts for the modes and their symmetries", "known_error": "In our tests on 8 metals, half of 23 measured Raman lines were met within 2.1%, but three were 13 to 15% off."}, "notes": ["The lines' areas aren't calculated.", "The k-points can move a metal's low modes far: in our tests a denser mesh raised one by half in one metal, and made a large imaginary one real in another.", "Our tests of these vibrations against measurement had no crystal with a partly filled 4f shell in the core.", "The remaining notes are on the crystal's structure and ground state.", "Nd is calculated as trivalent, with its 4f electrons held in the core, so their moment and levels are left out. Its PAW file is pslibrary's, regenerated with an added f projector that was set by agreement with VASP."], "caution": "Some of these results are doubtful; see the notes after them.", "structure": {"cell": {"a": 5.352, "c": 4.166}, "sites": [["Nd", "1a", 0, 0, 0], ["Zn", "2c", "1/3", "2/3", 0], ["Zn", "3g", 0.5, 0, 0.5]], "relaxed_in": "r²SCAN", "starting_structure": "a measured one from the Crystallography Open Database"}, "values": {"lines_allowed_by_symmetry": 1, "strongest_line_cm-1": 140, "strongest_line_percent_of_area": null, "strongest_line_efficiency_1e-9_per_cm_per_sr": null, "total_efficiency_1e-9_per_cm_per_sr": null, "lines": [{"frequency_cm-1": 140, "symmetry": "E2g", "kinetic_energy_and_motion": "Zn 100%"}], "optical_modes_by_where_symmetry_allows_them": {"Raman": "E2g", "infrared": "2A2u + 3E1u", "neither Raman nor infrared": "B1g + B1u + B2u + E2u"}}, "ground_state": {"method": "r²SCAN", "program": "our DFT code", "energy_above_hull_meV_per_atom": 0, "magnetic_order_without_4f_moments": "none"}, "notes_on_the_results": {"notes": ["In r²SCAN the crystal has no gap, so any laser would be in resonance.", "A separate calculation of its harmonic spectrum, by frozen waves, found no imaginary mode at its own wavevectors.", "The remaining notes are on the crystal's structure and ground state.", "Learned potentials relaxed some other structures of this formula and put them higher, and DFT didn't calculate them, so one may still be lower."]}, "run_times": {"this_property": ["Our DFT code, r²SCAN DFPT Γ-point phonons with their ground state (6 atoms, 972 k-points): 5.7 min on 16 vCPUs (Intel Xeon)."]}}